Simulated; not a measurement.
{"formula": "Sc2Hf3Zr", "space_group": "C2/c", "property": "relaxed structure and formation energy", "method": {"name": "r²SCAN", "program": "dft", "known_error": "On alloys and other crystals with few anions or none in our tests, it missed measured formation enthalpies by 0.05 eV per atom and volumes by 1.5% on average. Its competing phases and elements may have used any of our builds. Put on one zero, their energies agreed within 0.13 meV per atom in nine of ten, but about one magnetic run in fifty ended in another state."}, "notes": ["A learned potential took the relaxation's first steps, and DFT finished it. No distortion of lower symmetry was looked for, except any that an order of spins or orbitals brings, so the crystal may be unstable against one.", "The values with spin–orbit coupling rest on a further run, with no atom moved. All the others leave it out.", "The hull is built from a list of measured and predicted phases of these elements, in the same method. Most of those were relaxed by a learned potential and then loosely by DFT, which in a few left the potential's cell as it was.", "In our tests the cohesive energies of 22 transition metals missed by 0.4 eV per atom on average, and a compound carries its elements' errors in proportion.", "The states at the Fermi level are averaged over about 0.1 eV.", "A label such as Hf1 counts that element's sites, in the structure's order.", "The formation energy is relative to hcp Sc (ferromagnetic in r²SCAN, unlike the real metal; the moments lower that metal by about 40 meV per Sc atom), hcp Hf and ω-Zr (lower in r²SCAN than its usual form).", "Our list of phases has no other structure of this formula, so none was compared."], "structure": {"cell": {"a": 15.742, "b": 6.487, "c": 5.601, "beta": 103.82}, "sites": [["Sc", "8f", 0.1666, 0.1246, 0.0277], ["Hf", "4e", 0, 0.1302, 0.25], ["Hf", "8f", 0.165, 0.3762, 0.5226], ["Zr", "4e", 0, 0.6236, 0.25]], "relaxed_in": "r²SCAN", "before_relaxation": {"source": "a calculated one from the Alexandria database", "space_group": "C2/c", "cell": {"a": 15.697, "b": 6.477, "c": 5.589, "beta": 103.78}, "sites": [["Sc", "8f", 0.1668, 0.1241, 0.0284], ["Hf", "4e", 0, 0.128, 0.25], ["Hf", "8f", 0.165, 0.3755, 0.5221], ["Zr", "4e", 0, 0.6256, 0.25]]}}, "values": {"formation_energy_eV_per_atom": 0.048, "energy_above_hull_meV_per_atom": 59, "cohesive_energy_eV_per_atom": 5.42, "band_gap_eV": 0.0, "states_at_fermi_level_per_eV_per_atom": 1.21, "unenhanced_sommerfeld_coefficient_mJ_per_K2_per_mol_of_atoms": 2.84, "density_g_per_cm3": 8.57, "volume_Å3_per_atom": 23.14, "magnetic_order": "none", "formation_energy_with_spin_orbit_eV_per_atom": 0.045, "band_gap_with_spin_orbit_eV": 0.0, "states_at_fermi_level_with_spin_orbit_per_eV_per_atom": 1.2, "dimensions_of_bonding": 3, "is_polar": false, "nearest_neighbours_Å": {"Hf–Hf": 3.12, "Hf–Zr": 3.12, "Sc–Hf": 3.16}, "neighbours": {"Sc": "8 Hf at 3.16 to 3.26 Å, 1 Zr at 3.16 Å and 3 Sc (1 at 3.17 and 2 at 3.23 Å) [anticuboctahedron]", "Hf1": "4 Hf (2 at 3.12 and 2 at 3.27 Å), 4 Sc (2 at 3.16 and 2 at 3.17 Å) and 4 Zr (1 at 3.20, 2 at 3.22 and 1 at 3.29 Å) [cuboctahedron]", "Hf2": "4 Hf (1 at 3.12, 1 at 3.20 and 2 at 3.23 Å), 2 Zr at 3.12 and 3.15 Å and 6 Sc at 3.17 to 3.26 Å [anticuboctahedron]", "Zr": "8 Hf at 3.12 to 3.29 Å, 2 Sc at 3.16 Å and 2 Zr at 3.23 Å [cuboctahedron]"}, "lowest_mixture_of_other_formulas": [{"formula": "ScHf5", "space_group": "P-62m", "share_of_atoms": 0.5, "formation_energy_eV_per_atom": -0.006, "structure_is_from": "the Materials Project"}, {"formula": "HfZr2", "space_group": "P6/mmm", "share_of_atoms": 0.25, "formation_energy_eV_per_atom": -0.03, "structure_is_from": "OQMD"}, {"formula": "Sc", "share_of_atoms": 0.25}], "energy_above_that_mixture_meV_per_atom": 59}, "notes_on_the_results": {"notes": ["No lower state came from starting with parallel or opposed spins."]}, "run_times": {"relaxation_and_ground_state": ["The learned potential PET-MAD, first guess at the structure, which DFT may not use (12 atoms): 11 s on 4 vCPUs (AMD EPYC).", "r²SCAN single point, 2 runs (12 atoms): 37 s (120 k-points, light settings) and 38 s (32 k-points, spin-polarised) on 4 vCPUs (Intel Xeon).", "r²SCAN single point, 11 runs (12 atoms): from 18 s to 48 s (both of those: 120 k-points, spin-polarised, light settings) on 16 vCPUs (Intel Xeon), summing to 5.5 min.", "r²SCAN relaxation (12 atoms, 147 k-points, 6 steps): 27 s on 16 vCPUs (Intel Xeon).", "r²SCAN single point with band energies (12 atoms, 160 k-points, bands at 218 k-points): 45 s on 16 vCPUs (Intel Xeon).", "r²SCAN single point with density of states (12 atoms, 75 k-points, 600-point k-mesh for the density of states): 33 s on 16 vCPUs (Intel Xeon).", "r²SCAN+SOC single point with density of states (12 atoms, 75 k-points, 600-point k-mesh for the density of states): 64 s on 16 vCPUs (Intel Xeon).", "Together these used 2.3 vCPU-hours."]}}